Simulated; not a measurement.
{"material": "amorphous Hf₂Sc₂O₇ on monolayer WSe₂", "family": "amorphous insulators on monolayer channels", "design": {"channel": "WSe2", "host": "Hf", "guest": "Sc", "share": 0.5, "nitrogen": 0}, "what": "one periodic stack of amorphous Hf₂Sc₂O₇ and monolayer WSe₂, with two interfaces", "formula": "Hf22Sc22W12H8O81Se24", "method": "A stack is periodic, with one perfect trigonal prismatic sheet of 12 formula units between the two faces of a film of the insulator. The film was melted and quenched alone by the learned potential PET-MAD, with every mass set to 25 u, and four hydrogens on each face, which extra anions balance (two H₂O in an oxide). Restraints kept it within 21 Å, the anions apart, and each hydrogen on an anion near its face. That potential, with D3's dispersion, laid the sheet on the film and set the stack's height. Then r²SCAN+rVV10 relaxed its atoms for up to about eight steps at Γ, and r²SCAN at one other k-point lined up the sheet and the film's middle by the potentials at their atoms. The insulator's edges are medians over 6 cells of the glass alone, which PET-MAD quenched and r²SCAN relaxed. They are from PBE0 with 1/ε∞ of exact exchange, in one snapshot of PET-MAD's zero-point and 300 K vibrations. The sheet is cut from the 2H crystal, as r²SCAN+rVV10 relaxes that. Its edges are the free sheet's in HSE06, each moved as spin–orbit coupling moves r²SCAN's. The code is our DFT code, but for the crystal, the spin–orbit shifts and the glass's ε∞, which are VASP's.", "check_against_measurements": {"summary": "This method failed its check, against 20 barriers for holes by photoemission on MoS₂ and WS₂ of one or more layers. A change of insulator was 1.31 eV off (root mean square), where 0.5 was allowed and predicting no change gives 1.28. The values were 1.0 eV off, and the worst, one each of TiO₂ and ZnO, 2.5 eV. Three changes of channel on silica were 0.95 eV off, against 0.57. Six conduction edges by internal photoemission were from 0.4 eV too low to 1.4 eV too high. These figures are from before hydrogen was tethered to the anions in the melt. The channel's gap, which the barrier for electrons subtracts, is unchecked, as are the density, the permittivity and the bonds.", "properties": {}}, "caveats": ["The barriers rest on the dipoles of the film's faces, which the potential and the assumed amount of hydrogen set, and the standard errors leave that out. The potential feels no long-range field, and nothing keeps a film unpolarised. So a stack's barriers are for the film's middle, between faces whose own can differ by 2 eV. An insulator that is grown on a sheet may meet it quite differently, and its screening of the sheet's gap isn't included.", "A stack has a gap if r²SCAN gives it over 0.3 eV at its one k-point. The others are averaged in, and the mean is unsound if they are the majority.", "By our own rule, a cell is partly crystallised if its cations' strongest Bragg peak is over half a perfect crystal's. Glassy ones have 0.15 to 0.4 of it, and some lie between.", "The hybrid's gaps of these glasses can miss those of real films by about 2 eV either way. Silica's is 9.9 eV against a measured 8.9 (Afanas'ev and Stesmans, 2000).", "The quick quench leaves defects in some films, such as molecules of water, or silicon with under four anions."], "this_stack": {"electron_barrier_ev": 1.924, "hole_barrier_ev": 2.389, "r2scan_gap_at_one_k_point_ev": 2.283}, "mean_of_all_stacks": {"electron_barrier_ev": 2.032, "hole_barrier_ev": 2.284, "percent_with_a_gap": 100.0}, "partly_crystallised": false, "strongest_bragg_peak_of_the_cations": 0.374, "closest_pair_across_without_hydrogen": {"atoms": "Se–O", "angstrom": 2.96}, "hydrogens_on_no_anion": 0, "oxygens_with_two_or_more_hydrogens": 1, "quench_ps": 13.8, "structure_from_learned_potential": {"lattice_angstrom": [[11.424, 0.0, 0.0], [-5.712, 9.894, 0.0], [0.0, 0.0, 23.545]], "sites_fractional": [["W", 0.1626, 0.6646, 0.071], ["Se", 0.829, 0.3315, 0.0007], ["Se", 0.831, 0.3312, 0.1422], ["W", 0.3304, 0.9983, 0.071], ["Se", 0.995, 0.6628, 0.0007], ["Se", 0.9965, 0.6645, 0.142], ["W", 0.1625, 0.1633, 0.0699], ["Se", 0.8297, 0.8298, 0.9998], ["Se", 0.8291, 0.8298, 0.1418], ["W", 0.3308, 0.4984, 0.0699], ["Se", 0.9963, 0.1639, 0.9995], ["Se", 0.9959, 0.163, 0.1402], ["W", 0.4964, 0.8297, 0.0713], ["Se", 0.1628, 0.4981, 0.9999], ["Se", 0.1637, 0.4976, 0.1404], ["W", 0.497, 0.3309, 0.0708], ["Se", 0.163, 0.9961, 0.9998], ["Se", 0.1622, 0.9967, 0.1405], ["W", 0.6628, 0.6641, 0.0708], ["Se", 0.3303, 0.3304, 0.9998], ["Se", 0.3293, 0.3308, 0.1403], ["W", 0.8312, 0.9963, 0.0707], ["Se", 0.4975, 0.6653, 0.9994], ["Se", 0.4957, 0.6636, 0.1412], ["W", 0.663, 0.1661, 0.072], ["Se", 0.3311, 0.8317, 0.0011], ["Se", 0.33, 0.8312, 0.1417], ["W", 0.8289, 0.4976, 0.0718], ["Se", 0.4972, 0.1645, 0.0004], ["Se", 0.4956, 0.1645, 0.1421], ["W", 0.9952, 0.8294, 0.0708], ["Se", 0.6635, 0.4975, 0.0003], ["Se", 0.6617, 0.4976, 0.1424], ["W", 0.9961, 0.3305, 0.0704], ["Se", 0.6644, 0.9995, 0.0031], ["Se", 0.6641, 0.9967, 0.1411], ["O", 0.9164, 0.1246, 0.354], ["O", 0.5212, 0.9176, 0.7812], ["O", 0.3285, 0.6321, 0.8329], ["O", 0.7359, 0.9449, 0.6962], ["O", 0.5548, 0.5998, 0.3814], ["O", 0.4211, 0.7582, 0.6585], ["O", 0.5454, 0.7807, 0.4812], ["O", 0.1072, 0.6383, 0.6404], ["O", 0.5541, 0.5238, 0.698], ["O", 0.3204, 0.7629, 0.5489], ["O", 0.6018, 0.5233, 0.5046], ["O", 0.4501, 0.6184, 0.5647], ["Sc", 0.3928, 0.9111, 0.7169], ["Sc", 0.1147, 0.6906, 0.5535], ["O", 0.0778, 0.6749, 0.3737], ["O", 0.518, 0.6822, 0.748], ["O", 0.1894, 0.2235, 0.3757], ["O", 0.4997, 0.3603, 0.6017], ["O", 0.5834, 0.2678, 0.5086], ["O", 0.4859, 0.3583, 0.3353], ["Sc", 0.8778, 0.64, 0.3786], ["Hf", 0.7682, 0.1381, 0.6885], ["Sc", 0.6919, 0.5196, 0.6466], ["Sc", 0.0514, 0.7308, 0.7077], ["O", 0.677, 0.4493, 0.7843], ["Sc", 0.9159, 0.4404, 0.6324], ["Sc", 0.3997, 0.3387, 0.6756], ["Hf", 0.7704, 0.4636, 0.4993], ["Hf", 0.1252, 0.5369, 0.3979], ["O", 0.625, 0.8985, 0.37], ["Hf", 0.3509, 0.6389, 0.4937], ["O", 0.5515, 0.032, 0.5275], ["O", 0.5203, 0.5691, 0.8388], ["Hf", 0.8441, 0.4314, 0.7714], ["O", 0.6218, 0.0871, 0.2561], ["Sc", 0.4462, 0.6948, 0.344], ["O", 0.7112, 0.4685, 0.4156], ["Hf", 0.4114, 0.0883, 0.482], ["O", 0.7173, 0.2755, 0.8475], ["O", 0.5395, 0.2669, 0.6822], ["Hf", 0.1749, 0.2369, 0.4644], ["Hf", 0.0347, 0.2868, 0.7665], ["O", 0.2394, 0.2202, 0.5474], ["Sc", 0.677, 0.088, 0.8192], ["O", 0.9774, 0.6267, 0.7853], ["O", 0.8458, 0.112, 0.7849], ["O", 0.0085, 0.0275, 0.5958], ["O", 0.8022, 0.0701, 0.4591], ["Sc", 0.5246, 0.2459, 0.7638], ["O", 0.2115, 0.457, 0.732], ["O", 0.3696, 0.0765, 0.5676], ["Hf", 0.87, 0.9333, 0.7515], ["O", 0.018, 0.2203, 0.5361], ["O", 0.9158, 0.3467, 0.7137], ["O", 0.5402, 0.0297, 0.6498], ["O", 0.1562, 0.7326, 0.882], ["O", 0.8524, 0.3534, 0.467], ["O", 0.3658, 0.0324, 0.3348], ["Hf", 0.8465, 0.2325, 0.4034], ["O", 0.2267, 0.1259, 0.2688], ["Hf", 0.6509, 0.7108, 0.5321], ["O", 0.7342, 0.418, 0.5902], ["Hf", 0.5769, 0.2188, 0.5964], ["Hf", 0.3393, 0.4591, 0.796], ["Sc", 0.8464, 0.9507, 0.3996], ["Sc", 0.2666, 0.8522, 0.3825], ["O", 0.3271, 0.4478, 0.4767], ["O", 0.857, 0.5376, 0.6908], ["O", 0.6746, 0.8851, 0.5824], ["Sc", 0.2036, 0.0511, 0.7355], ["O", 0.3699, 0.2262, 0.4405], ["Sc", 0.0071, 0.3843, 0.5183], ["O", 0.6754, 0.1947, 0.7491], ["O", 0.1447, 0.5652, 0.4873], ["Hf", 0.1845, 0.0149, 0.6001], ["O", 0.3702, 0.0529, 0.7639], ["O", 0.2152, 0.9399, 0.4502], ["O", 0.2152, 0.9238, 0.6694], ["Sc", 0.6001, 0.9624, 0.4516], ["Hf", 0.536, 0.0098, 0.3289], ["O", 0.9174, 0.6523, 0.4718], ["Hf", 0.5925, 0.5475, 0.3057], ["O", 0.9264, 0.8336, 0.3891], ["O", 0.0243, 0.046, 0.464], ["Hf", 0.6563, 0.6135, 0.7733], ["O", 0.2372, 0.4976, 0.3435], ["Sc", 0.0138, 0.8566, 0.4697], ["O", 0.0686, 0.333, 0.4352], ["O", 0.1323, 0.2861, 0.2507], ["O", 0.3763, 0.3102, 0.7641], ["Hf", 0.1045, 0.2386, 0.6157], ["O", 0.9479, 0.5116, 0.5515], ["O", 0.7758, 0.7447, 0.713], ["Sc", 0.403, 0.4192, 0.5536], ["Hf", 0.1493, 0.6277, 0.8164], ["O", 0.8158, 0.84, 0.4909], ["O", 0.2952, 0.4108, 0.6295], ["O", 0.7848, 0.6197, 0.3056], ["Hf", 0.5288, 0.7669, 0.8233], ["O", 0.6189, 0.9326, 0.8795], ["O", 0.0016, 0.4236, 0.8148], ["O", 0.0219, 0.8861, 0.739], ["O", 0.0838, 0.8459, 0.5547], ["O", 0.2229, 0.7424, 0.7462], ["O", 0.969, 0.383, 0.3478], ["O", 0.6612, 0.1585, 0.3824], ["O", 0.2174, 0.1598, 0.6648], ["O", 0.0787, 0.4089, 0.6075], ["O", 0.4432, 0.9719, 0.4255], ["O", 0.7415, 0.8141, 0.8123], ["O", 0.383, 0.8206, 0.3177], ["Hf", 0.5019, 0.8894, 0.588], ["O", 0.174, 0.3316, 0.8314], ["Sc", 0.3328, 0.181, 0.3498], ["O", 0.5058, 0.6407, 0.2742], ["Sc", 0.6182, 0.7479, 0.6676], ["O", 0.0714, 0.1098, 0.7801], ["Sc", 0.5266, 0.4348, 0.425], ["Hf", 0.0949, 0.2996, 0.3321], ["O", 0.3206, 0.6959, 0.4142], ["O", 0.9782, 0.1769, 0.686], ["O", 0.7084, 0.6779, 0.607], ["O", 0.7715, 0.228, 0.6164], ["Sc", 0.8847, 0.0185, 0.5323], ["Sc", 0.2454, 0.5653, 0.6557], ["H", 0.2253, 0.063, 0.2411], ["H", 0.1888, 0.1794, 0.2518], ["H", 0.7063, 0.1676, 0.2489], ["H", 0.1881, 0.3681, 0.2299], ["H", 0.7339, 0.3109, 0.8857], ["H", 0.1038, 0.1432, 0.8183], ["H", 0.2242, 0.7716, 0.9112], ["H", 0.6664, 0.937, 0.9141]]}, "structure_after_r2scan": {"lattice_angstrom": [[11.424, 0.0, 0.0], [-5.712, 9.894, 0.0], [0.0, 0.0, 23.545]], "sites_fractional": [["W", 0.1669, 0.7114, 0.065], ["Se", 0.8336, 0.3787, 0.9946], ["Se", 0.8357, 0.3789, 0.1364], ["W", 0.3351, 0.0457, 0.065], ["Se", 1.0, 0.7101, 0.9938], ["Se", 0.0013, 0.7123, 0.1364], ["W", 0.1673, 0.2121, 0.0638], ["Se", 0.8336, 0.8768, 0.9932], ["Se", 0.8338, 0.8782, 0.1351], ["W", 0.3349, 0.5456, 0.0642], ["Se", 0.0011, 0.2121, 0.9925], ["Se", 0.9995, 0.2099, 0.1346], ["W", 0.5022, 0.8785, 0.0651], ["Se", 0.1672, 0.5451, 0.9937], ["Se", 0.1678, 0.5444, 0.1356], ["W", 0.5012, 0.3784, 0.0646], ["Se", 0.1679, 0.0444, 0.9935], ["Se", 0.1658, 0.044, 0.1344], ["W", 0.6664, 0.7112, 0.0646], ["Se", 0.3351, 0.3788, 0.9931], ["Se", 0.3346, 0.3787, 0.1347], ["W", 0.8348, 0.0451, 0.0637], ["Se", 0.5006, 0.712, 0.9933], ["Se", 0.5007, 0.7116, 0.136], ["W", 0.6675, 0.2123, 0.066], ["Se", 0.3357, 0.8791, 0.995], ["Se", 0.335, 0.8784, 0.1361], ["W", 0.8346, 0.5458, 0.0655], ["Se", 0.5018, 0.2118, 0.9941], ["Se", 0.5005, 0.2122, 0.1363], ["W", 0.0001, 0.8765, 0.0642], ["Se", 0.6682, 0.5449, 0.9939], ["Se", 0.6667, 0.5453, 0.1361], ["W", 0.001, 0.3776, 0.0645], ["Se", 0.6675, 0.0484, 0.9949], ["Se", 0.67, 0.0443, 0.1358], ["O", 0.9223, 0.1096, 0.3538], ["O", 0.5129, 0.9039, 0.789], ["O", 0.3272, 0.6173, 0.8362], ["O", 0.7307, 0.9326, 0.6989], ["O", 0.556, 0.5954, 0.3818], ["O", 0.4219, 0.7413, 0.6598], ["O", 0.5452, 0.7545, 0.4785], ["O", 0.0989, 0.6213, 0.6415], ["O", 0.5469, 0.5119, 0.7042], ["O", 0.3119, 0.7387, 0.5514], ["O", 0.6011, 0.5056, 0.5084], ["O", 0.4456, 0.6024, 0.5648], ["Sc", 0.3905, 0.8996, 0.7197], ["Sc", 0.1041, 0.6628, 0.5522], ["O", 0.0715, 0.6514, 0.3768], ["O", 0.5237, 0.6801, 0.7526], ["O", 0.1911, 0.2047, 0.3704], ["O", 0.4873, 0.3412, 0.6043], ["O", 0.5877, 0.2475, 0.5128], ["O", 0.4979, 0.3567, 0.3396], ["Sc", 0.8788, 0.6271, 0.3822], ["Hf", 0.7715, 0.1283, 0.6936], ["Sc", 0.6881, 0.5061, 0.6532], ["Sc", 0.0509, 0.7169, 0.7097], ["O", 0.6777, 0.4395, 0.7872], ["Sc", 0.9118, 0.4248, 0.6355], ["Sc", 0.3941, 0.3282, 0.6795], ["Hf", 0.7675, 0.443, 0.5021], ["Hf", 0.1201, 0.5158, 0.4017], ["O", 0.595, 0.8761, 0.3625], ["Hf", 0.349, 0.6221, 0.4945], ["O", 0.529, 0.9926, 0.5212], ["O", 0.5205, 0.556, 0.8419], ["Hf", 0.846, 0.4225, 0.775], ["O", 0.567, 0.0747, 0.2491], ["Sc", 0.434, 0.6795, 0.3409], ["O", 0.7136, 0.4641, 0.4203], ["Hf", 0.4127, 0.0696, 0.4831], ["O", 0.7225, 0.2684, 0.8487], ["O", 0.5478, 0.2706, 0.6863], ["Hf", 0.1895, 0.2264, 0.459], ["Hf", 0.0345, 0.2745, 0.772], ["O", 0.2201, 0.2249, 0.5454], ["Sc", 0.6745, 0.0756, 0.8228], ["O", 0.9791, 0.6168, 0.7882], ["O", 0.8425, 0.1003, 0.7877], ["O", 0.011, 0.0082, 0.5979], ["O", 0.7892, 0.0429, 0.4552], ["Sc", 0.5244, 0.2367, 0.7674], ["O", 0.2118, 0.4401, 0.7362], ["O", 0.3625, 0.0697, 0.5683], ["Hf", 0.8693, 0.9211, 0.7531], ["O", 0.9609, 0.185, 0.555], ["O", 0.9156, 0.3334, 0.718], ["O", 0.5182, 0.0123, 0.6477], ["O", 0.1666, 0.7391, 0.8793], ["O", 0.8522, 0.3379, 0.4629], ["O", 0.3374, 0.0075, 0.3331], ["Hf", 0.8389, 0.2093, 0.4006], ["O", 0.2924, 0.1722, 0.2587], ["Hf", 0.6476, 0.6919, 0.5343], ["O", 0.7302, 0.4121, 0.5938], ["Hf", 0.5695, 0.2105, 0.6016], ["Hf", 0.3374, 0.4442, 0.8009], ["Sc", 0.8778, 0.9518, 0.4064], ["Sc", 0.2551, 0.8328, 0.3836], ["O", 0.3394, 0.4372, 0.4723], ["O", 0.8559, 0.524, 0.6946], ["O", 0.6699, 0.8711, 0.5823], ["Sc", 0.2041, 0.0439, 0.741], ["O", 0.3726, 0.2133, 0.4408], ["Sc", 0.996, 0.3536, 0.5193], ["O", 0.6669, 0.174, 0.7512], ["O", 0.1417, 0.538, 0.4897], ["Hf", 0.1823, 0.991, 0.6069], ["O", 0.3712, 0.0427, 0.766], ["O", 0.2179, 0.9186, 0.458], ["O", 0.2179, 0.9075, 0.6751], ["Sc", 0.5869, 0.9289, 0.4448], ["Hf", 0.5125, 0.9901, 0.3253], ["O", 0.9289, 0.637, 0.4795], ["Hf", 0.5958, 0.5431, 0.3077], ["O", 0.9431, 0.8231, 0.3959], ["O", 0.0283, 0.039, 0.4683], ["Hf", 0.6589, 0.6059, 0.7776], ["O", 0.2365, 0.4788, 0.3484], ["Sc", 0.0157, 0.8392, 0.4786], ["O", 0.0672, 0.3066, 0.4402], ["O", 0.1496, 0.2916, 0.2484], ["O", 0.3673, 0.2886, 0.7674], ["Hf", 0.0978, 0.2215, 0.6186], ["O", 0.9389, 0.4776, 0.5526], ["O", 0.7747, 0.7325, 0.7154], ["Sc", 0.3959, 0.4052, 0.5562], ["Hf", 0.1521, 0.6185, 0.8184], ["O", 0.8195, 0.8206, 0.4956], ["O", 0.2924, 0.3987, 0.6331], ["O", 0.789, 0.6161, 0.3096], ["Hf", 0.5281, 0.7549, 0.828], ["O", 0.6416, 0.9232, 0.8821], ["O", 0.0041, 0.4146, 0.8182], ["O", 0.0222, 0.8762, 0.7396], ["O", 0.0816, 0.823, 0.5618], ["O", 0.2228, 0.7217, 0.746], ["O", 0.9733, 0.365, 0.3493], ["O", 0.6677, 0.1497, 0.3671], ["O", 0.2171, 0.1445, 0.6671], ["O", 0.0793, 0.3962, 0.6116], ["O", 0.4486, 0.9743, 0.4171], ["O", 0.746, 0.8041, 0.8158], ["O", 0.3577, 0.7967, 0.3167], ["Hf", 0.4942, 0.8724, 0.589], ["O", 0.173, 0.3182, 0.8367], ["Sc", 0.3437, 0.1764, 0.348], ["O", 0.4993, 0.6235, 0.2729], ["Sc", 0.6117, 0.7348, 0.6714], ["O", 0.0675, 0.0945, 0.786], ["Sc", 0.5252, 0.4319, 0.4269], ["Hf", 0.0962, 0.2853, 0.3292], ["O", 0.3154, 0.6857, 0.4167], ["O", 0.9779, 0.1599, 0.6915], ["O", 0.6947, 0.6592, 0.6113], ["O", 0.7575, 0.2159, 0.6239], ["Sc", 0.8726, 0.9935, 0.5403], ["Sc", 0.2399, 0.55, 0.6587], ["H", 0.2662, 0.0888, 0.239], ["H", 0.2352, 0.2099, 0.2455], ["H", 0.6492, 0.1589, 0.2433], ["H", 0.2065, 0.3802, 0.2323], ["H", 0.7429, 0.3044, 0.8869], ["H", 0.101, 0.1258, 0.8241], ["H", 0.2395, 0.7905, 0.9053], ["H", 0.7209, 0.926, 0.8981]]}, "definitions": "The barrier for holes is the channel's valence edge less the insulator's, and that for electrons is the insulator's conduction edge less the channel's. By our own rule, the glass's valence edge passes over one filled level for every 20 anions, which in oxides usually puts it 0.2 to 0.7 eV under the highest, and with nitrogen can put it further. Its conduction edge passes over up to as many empty levels that are spread over fewer than ten atoms.", "run_times": ["r²SCAN and HSE06 on the channel in our DFT code, 2 runs (3 to 12 atoms): 24 to 45 s each on 16 vCPUs (AMD EPYC, Intel Xeon).", "melt, quench and vibrations of the glass with PET-MAD, 6 runs (99 atoms): 1,914 to 2,050 s each on 4 vCPUs (AMD EPYC).", "r²SCAN relaxation of the glass in our DFT code, 6 runs (99 atoms): 105 to 473 s each on 16 vCPUs (AMD EPYC, Intel Xeon).", "levels of the glass in our DFT code, once with HSE06 and twice with dielectric-dependent PBE0, 6 runs (99 atoms): 345 to 867 s each on 16 vCPUs (AMD EPYC, Intel Xeon).", "melt and quench of the film with PET-MAD, 16 runs (133 atoms): 2,034 to 2,488 s each on 4 vCPUs (AMD EPYC).", "relaxation of the sheet on the film with PET-MAD and D3, 16 runs (169 atoms): 428 to 717 s each on 4 vCPUs (AMD EPYC).", "r²SCAN+rVV10 relaxation of the stack in our DFT code, 16 runs (169 atoms): 106 to 193 s each on 16 vCPUs (AMD EPYC)."]}